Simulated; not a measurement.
{"formula": "NaCu4(AsO4)3", "space_group": "C2/c", "property": "band gap", "method": {"name": "HSE06, without phonons or spin–orbit coupling", "program": "dft", "known_error": "In our tests on nine magnetic oxides of copper, HSE06's gap was always wider than the measured one, by 1.4 eV on average."}, "notes": ["Whether the gap is direct is judged in the zone of the magnetic cell, which is twice as large as the crystal's primitive cell and folds its bands.", "Excitations within a partly filled d shell can absorb light far below this gap.", "The remaining notes are on the crystal's structure and ground state.", "r²SCAN can choose the wrong magnetic order, or give one to a crystal that really has none."], "values": {"band_gap_eV": 3.85, "gap_type": "direct", "least_direct_gap_eV": 3.85, "sizes_of_the_largest_moments_within_atomic_spheres_μB": {"Cu": 0.78}}, "structure": {"cell": {"a": 12.055, "b": 12.374, "c": 7.382, "beta": 118.58}, "sites": [["Na", "4e", 0, 0.0065, 0.25], ["Cu", "4e", 0, 0.4944, 0.25], ["Cu", "4e", 0, 0.7342, 0.25], ["Cu", "8f", 0.2201, 0.1563, 0.6405], ["As", "4e", 0, 0.2745, 0.25], ["As", "8f", 0.2264, 0.1183, 0.1189], ["O", "8f", 0.0434, 0.199, 0.4618], ["O", "8f", 0.1035, 0.3761, 0.2594], ["O", "8f", 0.1181, 0.3892, 0.8284], ["O", "8f", 0.1422, 0.1664, 0.8754], ["O", "8f", 0.1661, 0.0046, 0.6173], ["O", "8f", 0.2231, 0.1938, 0.3063]], "relaxed_in": "r²SCAN", "starting_structure": "a measured one from the Crystallography Open Database"}, "ground_state": {"method": "r²SCAN", "program": "dft", "energy_above_hull_meV_per_atom": 0, "band_gap_eV": 1.2, "magnetic_order": "antiferromagnetic"}, "run_times": {"this_property": ["HSE06 single point with band energies (80 atoms, 4 k-points, bands at 1 k-point, spin-polarised): 65 s on 32 vCPUs (Intel Xeon)."]}}